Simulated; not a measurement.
{"formula": "Mn7SiO12", "space_group": "I4_1/acd", "property": "the elastic constants, and the bulk, shear and Young's moduli, in HSE06", "method": {"name": "small strains in HSE06, starting from the crystal as relaxed in HSE06", "program": "dft", "run_in": "HSE06", "as_run": ["The DFT code strained the relaxed crystal in HSE06. Its stresses aren't corrected for its coarse k-mesh, since we make no such correction for a magnetic insulator."], "in_general": "The crystal is relaxed in HSE06, with D3 dispersion if its ground state is in HSE06+D3 or has layers, chains or molecules, and strained slightly along each independent direction, in its magnetic order. Each cell's atoms are relaxed on a coarse k-mesh, and r²SCAN's change of stress on a fine one corrects for that, except in magnetic, correlated or nearly gapless insulators. The moduli are Hill's means at 0 K. The DFT code relaxes the crystal and each strained cell's atoms, and gives the stresses. Our own scripts combine them and fit the constants."}, "notes": ["The DFT code strained the relaxed crystal in HSE06. Its stresses aren't corrected for its coarse k-mesh, since we make no such correction for a magnetic insulator."], "values": {"bulk_modulus_in_HSE06_in_GPa": 191, "shear_modulus_in_HSE06_in_GPa": 76, "Young's_modulus_in_HSE06_in_GPa": 202}, "structure": {"origin_choice": 2, "cell": {"a": 9.437, "c": 18.657}, "sites": [["Mn", "8b", 0, 0.25, 0.125], ["Mn", "16c", 0, 0, 0], ["Mn", "16e", 0.0348, 0, 0.25], ["Mn", "16f", 0.2323, 0.4823, 0.125], ["Si", "8a", 0, 0.25, 0.375], ["O", "32g", 0.076, 0.1332, 0.9254], ["O", "32g", 0.104, 0.0986, 0.695], ["O", "32g", 0.1455, 0.0726, 0.0563]], "relaxed_in": "HSE06", "starting_structure": "a measured one from the Crystallography Open Database"}, "notes_on_the_results": {"notes": ["Elastic constants in GPa (atoms relaxed under strains of about 1%, x along a and y in the plane of a and b): C₁₁ = 286, C₁₂ = 134, C₁₃ = 138, C₃₃ = 328, C₄₄ = 82.1, C₆₆ = 58.4.", "A polycrystal, by Hill's mean: bulk modulus 191 GPa, shear modulus 76.3 GPa, Young's modulus 202 GPa, Poisson's ratio 0.32."]}, "run_times": {"this_calculation": ["HSE06 relaxation in a fixed cell for the elastic constants, 5 runs (80 atoms, 4 k-points, spin-polarised): from 2.9 min (6 steps) to 4.7 min (7 steps) on 32 vCPUs (Intel Xeon), summing to 19 min."]}}